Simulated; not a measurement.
{"formula": "Sc2Rh3In", "space_group": "P4/mmm", "property": "plasma frequency and Fermi velocity", "method": {"name": "r²SCAN", "program": "The DFT code and BoltzTraP2 26.3.1", "known_error": "In our tests on 28 metals, its plasma frequencies missed the measured ones by 13% in the median and were mostly too high, most of all in the magnets Fe and FeSn, at 1.7 and 2.6 times the measured."}, "caution": "Some of these results are doubtful; see the notes after them.", "structure": {"cell": {"a": 3.224, "c": 9.511}, "sites": [["Sc", "2g", 0, 0, 0.1681], ["Rh", "1c", 0.5, 0.5, 0], ["Rh", "2h", 0.5, 0.5, 0.3308], ["In", "1b", 0, 0, 0.5]], "relaxed_in": "r²SCAN", "starting_structure": "a calculated one from the Alexandria database"}, "values": {"plasma_frequency_eV": null, "rms_fermi_velocity_1e5_m_per_s": null, "resistivity_times_mean_free_path_1e-16_ohm_m2": null}, "ground_state": {"method": "r²SCAN", "program": "dft", "energy_above_hull_meV_per_atom": 59, "magnetic_order": "none"}, "notes_on_the_results": {"notes": ["The sums over the Fermi surface are at 300 K, without spin–orbit coupling. The plasma frequency is Drude's, unscreened. All electrons are taken to have one mean free path λ, which isn't calculated. Correlations that make electrons heavier are left out. The figures below failed a check, so they are only a guide, and aren't given as values.", "The plasma frequency is 3.25 eV in the ab plane and 1.53 along c, with a root mean square of 2.79. The root-mean-square velocity is 4.05 × 10⁵ m/s. On their own k-mesh, these sums have 0.30 states per eV and atom at the Fermi level.", "The resistivity times λ is 21.9 × 10⁻¹⁶ Ω m² in the ab plane and 71.5 along c, with a harmonic mean of 28.5.", "These figures fail our check of the slopes at some points, where the interpolated ones are about 7% too shallow.", "The remaining notes are on the crystal's structure and ground state.", "Another structure of this formula, one from Alexandria in space group P-3m1, lies 51 meV per atom below the crystal."]}, "run_times": {"this_property": ["r²SCAN single point with band energies, 7 runs (6 atoms, 432 k-points): from 17 s (bands at 84 k-points) to 43 s (bands at 320 k-points) on 4 vCPUs (Intel Xeon), summing to 3.8 min.", "r²SCAN single point with band energies, 9 runs (6 atoms, 432 k-points): from 9 s (bands at 480 k-points) to 34 s (bands at 1,659 k-points) on 16 vCPUs (Intel Xeon), summing to 3.2 min.", "BoltzTraP2, band interpolation and Boltzmann transport, 4 runs (6 atoms, 6 bands): from 7 s (198 irreducible k-points) to 14 s (1,265 irreducible k-points) on 4 vCPUs (Intel Xeon), summing to 42 s.", "BoltzTraP2, band interpolation and Boltzmann transport, 2 runs (6 atoms, 6 bands): 47 s (3,318 irreducible k-points) and 6.8 min (9,000 irreducible k-points) on 32 vCPUs (AMD EPYC).", "Together these used 5.2 vCPU-hours."]}}